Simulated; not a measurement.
{"formula": "Y2Cr4Si3C3", "space_group": "C2/c", "property": "magnetic ground state among collinear orders", "method": {"name": "r²SCAN", "program": "dft", "known_error": "On metals of V to Ni other than oxides and halides in our tests, it told rightly whether a magnet has a net moment or is an antiferromagnet in 82 of 96, made strong magnets' net moments 14% too large on average, and gave moments to 13 of 22 that have no magnetic order. Its competing phases and elements may have used any of our builds. Put on one zero, their energies agreed within 0.13 meV per atom in nine of ten, but about one magnetic run in fifty ended in another state."}, "notes": ["The moments are spins alone, and a site's is that within a sphere whose radius is about 0.4 of its atom's shortest bond.", "A label such as Cr1 counts that element's sites, in the structure's order.", "r²SCAN puts the magnetic metals Cr, Fe and Co too low in energy beside many of their compounds, so one that has been made can seem unstable, most of all where that element is among its competing phases.", "Plain r²SCAN's moments in the antiferromagnetic metals that we tested were about right where the measured ones are large, but 1 to 2 μB too high where those are about 2 μB or less. Plain r²SCAN also gives moments, small or large, to many metals that have no magnetic order."], "caution": "Some of these results are doubtful; see the notes after them.", "structure": {"cell": {"a": 9.133, "b": 5.281, "c": 13.177, "beta": 103.22}, "sites": [["Y", "8f", 0.0397, 0.0795, 0.8802], ["Cr", "8f", 0.1092, 0.4061, 0.079], ["Cr", "8f", 0.2289, 0.4224, 0.4212], ["Si", "4e", 0, 0.426, 0.25], ["Si", "8f", 0.2467, 0.1637, 0.2502], ["C", "4c", 0.25, 0.25, 0], ["C", "8f", 0.0903, 0.2702, 0.5001]], "relaxed_in": "r²SCAN", "starting_structure": "a calculated one from the Open Quantum Materials Database"}, "values": {"magnetic_order": "antiferromagnetic", "kind_of_order_is_decided_in_this_method": true, "net_moment_μB_per_formula_unit": 0.0, "site_moments_μB": {"Cr1": [1.52, -1.52], "Cr2": [1.51, -1.51]}, "list_of_orders": [{"order": "the ground state's order (spins opposed in all of the Cr1–Cr2 pairs at 2.65 Å, all of the Cr1–Cr1 pairs at 2.66 Å and all of the Cr1–Cr2 pairs at 4.42 Å)", "energy_meV_per_magnetic_atom": -104}, {"order": "spins opposed in all of the Cr1–Cr2 pairs at 2.65 Å, all of the Cr1–Cr1 pairs at 2.66 Å and none of the Cr1–Cr2 pairs at 4.42 Å", "energy_meV_per_magnetic_atom": -69}, {"order": "spins opposed in all of the Cr1–Cr2 pairs at 2.65 Å, none of the Cr1–Cr1 pairs at 2.66 Å and all of the Cr1–Cr2 pairs at 4.42 Å (1.2 μB on Cr)", "energy_meV_per_magnetic_atom": -51}, {"order": "parallel spins (1.0 μB on Cr)", "energy_meV_per_magnetic_atom": 0}]}, "ground_state": {"method": "r²SCAN", "program": "dft", "energy_above_hull_meV_per_atom": 64}, "notes_on_the_results": {"notes": ["By their coarse meshes of k-points, the list's energies can be several meV off.", "Spins are opposed in all of the Cr1–Cr2 pairs at 2.72 Å and in all of the Cr1–Cr1 pairs at 2.72 Å. The spins form alternating (001) layers, 2.0 to 4.4 Å apart.", "This is the lowest state found from 60 collinear starts. The list's distances and energies, per Cr, are from rougher runs with fewer k-points, on the structure relaxed from parallel spins. With the two compared states relaxed and with the full k-points, this state lies 125 meV per Cr below parallel spins. The list leaves out further states, from −51 up."]}}